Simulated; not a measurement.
{"formula": "LaPdSbH", "space_group": "P3m1", "property": "orbital make-up of the electronic states", "method": {"name": "r²SCAN, with Löwdin's projections of the states", "program": "our DFT code", "known_error": "In our tests on 61 crystals, our DFT code and VASP agreed within 0.05 eV on a centre and 1 point on a share nine times in ten, but another choice of orbitals often changes a share by 10 to 60% of itself, and typically moves a centre by 0.1 eV, or by 0.3 for an early metal's d and 0.7 for a metal's p."}, "notes": ["Our DFT code projects the states on free atoms' orbitals, made orthogonal by Löwdin's method, and our own script averages over energy, so counts and shares are approximate.", "A shell's centre is the mean energy of the middle 80% of its filled states, over all its element's atoms, and its marks are the means around their 10% and 90% points. Its count includes its share of the bonds, so a formally empty shell has one too.", "Energies are from the Fermi level, and states are counted down to −12 eV, or −17 for La 5d, Sb 5s and Sb 5p. A shell may have gaps between its marks, so its centre is a mean and needn't be a level. Weight in a distant band can pull a mark far out, and the centre too.", "Densities of states are of both spins, and are converged to about 5%, except beside narrow peaks and in dips. Those at the Fermi level are averaged over about 0.1 eV, so beside a steep edge they take in its tail.", "The rest of the states lies in shells that aren't named, such as most elements' outer s, or in no orbital, as between the atoms. Most metals' empty p shells aren't projected on, so their neighbours' counts and shares take in part of that weight.", "The d shell of La is wide enough to take in part of the neighbours' states, so its weight in the filled states and at the Fermi level can be too high.", "The f shell of La is empty in the free atom, so its count is mixed in from other states, and its weight in the filled states and at the Fermi level depends much on the projection.", "These states are calculated without spin–orbit coupling, which would split Sb 5p."], "values": {"filled_shells": {"La 5d": {"electrons_per_atom": 2.1, "centre_eV": -2.59, "lower_mark_eV": null, "upper_mark_eV": -0.5}, "La 4f": {"electrons_per_atom": 0.2, "centre_eV": -1.67, "lower_mark_eV": -4.9, "upper_mark_eV": -0.3}, "Pd 4d": {"electrons_per_atom": 9.2, "centre_eV": -3.4, "lower_mark_eV": -4.9, "upper_mark_eV": -1.6}, "Sb 5s": {"electrons_per_atom": 1.5, "centre_eV": -9.51, "lower_mark_eV": -9.9, "upper_mark_eV": -6.1}, "Sb 5p": {"electrons_per_atom": 3.6, "centre_eV": -2.55, "lower_mark_eV": -4.6, "upper_mark_eV": -0.7}, "H 1s": {"electrons_per_atom": 1.1, "centre_eV": -5.08, "lower_mark_eV": -6.2, "upper_mark_eV": -1.2}}, "states_at_the_fermi_level_per_eV_per_atom": 0.21, "mean_states_per_eV_per_atom_in_ranges_from_the_fermi_level": {"−1.5 to 0 eV": 0.57, "−0.3 to 0 eV": 0.25, "0 to 0.3 eV": 0.21, "0 to 1.5 eV": 0.2}, "shares_at_the_fermi_level_percent": {"La 5d": 30, "Sb 5p": 25, "Pd 4d": 25, "H 1s": 8, "La 4f": 7, "the rest": 4}, "states_at_the_fermi_level_per_eV_per_atom_of_its_element": {"La 5d": 0.25, "La 4f": 0.055, "Pd 4d": 0.21, "Sb 5s": 0.002, "Sb 5p": 0.21, "H 1s": 0.071}}, "structure": {"cell": {"a": 4.591, "c": 4.275}, "sites": [["La", "1a", 0, 0, 0], ["Pd", "1b", "1/3", "2/3", 0.4457], ["Sb", "1c", "2/3", "1/3", 0.5209], ["H", "1b", "1/3", "2/3", 0.0391]], "relaxed_in": "r²SCAN", "starting_structure": "a calculated one from the Alexandria database"}, "ground_state": {"method": "r²SCAN", "program": "our DFT code", "energy_above_hull_meV_per_atom": 0, "magnetic_order": "none"}, "notes_on_the_results": {"notes": ["Part of La 5d lies far down, among the s bands, which pull its lower mark down to −7.3 eV, so that isn't given as a value.", "Within 1.5 eV of the Fermi level the density of states, per eV and atom and averaged over about 0.1 eV, is highest (0.72) at −1.35 eV. It stays above half of that from −2.33 to −0.33 eV, which reaches beyond those 1.5 eV. Within 1.5 eV of the Fermi level it is lowest (0.038) at +1.05 eV."]}, "run_times": {"this_property": ["Our DFT code, r²SCAN single point with density of states (4 atoms, 648 k-points, 4,335-point k-mesh for the density of states): 54 s on 4 vCPUs (Intel Xeon)."]}}